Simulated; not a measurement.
{"series": "NiN* → Ni* + N*, on the clean faces of conductors", "what_changes": "the face", "about": "These values are gathered from the members' own records, and the series may have further members that aren't given here. A pair of members is compared in the methods that have both. The methods disagree on it if two put it in opposite orders, each by more than any stated margin, and it's otherwise too close to tell if one is within that margin. Signs are counted likewise. A percentage is null where the mean size is within the margin. Agreement between methods doesn't show that they're right.", "quantities": [{"quantity": "the reaction's energy, in eV", "methods_and_checks": ["Plane-wave PAW DFT. rev-vdW-DF2 made the structures and vibrations, from starts that learned potentials proposed, and r²SCAN+rVV10, optB88-vdW and RPBE are single points on those structures. optB88-vdW is close kin to rev-vdW-DF2, so their agreement shows little, and RPBE has no dispersion, so it binds large fragments too weakly. A star marks what is adsorbed. Each fragment is alone in its cell on a clean face, where a film that grows is crowded and rough. Energies are electronic, with no zero-point energy unless they say so. Against 9 binding energies of H, O and small molecules on Ru, Rh and Ir, derived from measurements, the mean absolute error was 0.33 eV (29% of the mean size) in rev-vdW-DF2, 0.49 (43%) in r²SCAN+rVV10, 0.33 (29%) in optB88-vdW and 0.29 (25%) in RPBE. In rev-vdW-DF2, all of them were too strong. RPBE's error is mostly that of NH₃ and two alkanes, which it binds too weakly or not at all. In rev-vdW-DF2, 7 differences between them of over 0.2 eV (0.61 on average) were 25% off, and 100% had the right sign. So rev-vdW-DF2 missed our pass mark (0.2 eV and 25%, with differences under 50% off and 85% right in sign). Trends between faces are barely tested. No measured case had a halogen, a precursor or a large ligand, or was on Mo or a compound. In all 26 whole reactions that were checked against tabulated enthalpies (of metal halides, carbonyls and RuO₄), all four methods put the way from the gaseous precursor to the film too far uphill, by a mean 1.6 to 1.9 eV a molecule (47% to 57% of the mean size). Their spread doesn't show this error, and how it's shared among the steps is unknown."], "members": [{"member": "NiAl(100)", "rev-vdW-DF2": -1.0, "r²SCAN+rVV10": -0.99, "optB88-vdW": -0.99, "RPBE": -0.91}, {"member": "Ni₂Al₃(10-11)", "rev-vdW-DF2": -1.7, "r²SCAN+rVV10": -1.83, "optB88-vdW": -1.73, "RPBE": -1.67}], "agreement": {"margin": 0.05, "all methods but RPBE": {"on_each_member's_sign": {"agree": 2, "disagree": 0}, "on_each_pair's_order": {"agree": 1, "disagree": 0}}, "all methods": {"on_each_member's_sign": {"agree": 2, "disagree": 0}, "on_each_pair's_order": {"agree": 1, "disagree": 0}}, "r²SCAN+rVV10 against rev-vdW-DF2": {"on_each_member's_sign": {"agree": 2, "disagree": 0}, "on_each_pair's_order": {"agree": 1, "disagree": 0}, "mean_difference": -0.06, "mean_absolute_difference_as_percent_of_the_mean_size": 5.2, "mean_absolute_difference_in_changes_between_members_as_percent_of_their_mean_size": 20.0}, "optB88-vdW against rev-vdW-DF2": {"on_each_member's_sign": {"agree": 2, "disagree": 0}, "on_each_pair's_order": {"agree": 1, "disagree": 0}, "mean_difference": -0.01, "mean_absolute_difference_as_percent_of_the_mean_size": 1.5, "mean_absolute_difference_in_changes_between_members_as_percent_of_their_mean_size": 5.7}, "RPBE against rev-vdW-DF2": {"on_each_member's_sign": {"agree": 2, "disagree": 0}, "on_each_pair's_order": {"agree": 1, "disagree": 0}, "mean_difference": 0.06, "mean_absolute_difference_as_percent_of_the_mean_size": 4.4, "mean_absolute_difference_in_changes_between_members_as_percent_of_their_mean_size": 8.6}}}, {"quantity": "the barrier, as the rise from the reactants to the highest of them, the top and the products, in eV", "methods_and_checks": ["Plane-wave PAW DFT. rev-vdW-DF2 made the structures and vibrations, from starts that learned potentials proposed, and r²SCAN+rVV10, optB88-vdW and RPBE are single points on those structures. optB88-vdW is close kin to rev-vdW-DF2, so their agreement shows little, and RPBE has no dispersion, so it binds large fragments too weakly. A star marks what is adsorbed. Each fragment is alone in its cell on a clean face, where a film that grows is crowded and rough. Energies are electronic, with no zero-point energy unless they say so. Against 15 barriers of small molecules on Ru, Rh, Ir and NiAl, derived from measurements (three are those of functionals that match molecular beams, one of them RPBE), the mean absolute error was 0.41 eV (46% of the mean size) in rev-vdW-DF2, 0.50 (55%) in r²SCAN+rVV10, 0.35 (39%) in optB88-vdW and 0.16 (18%) in RPBE. On average rev-vdW-DF2 put the 7 from the gas 0.56 eV (77%) too low, the 5 splittings on the surface 0.29 eV (31%) too low and the 3 recombinations 0.28 eV (22%) too high. In rev-vdW-DF2, 29 differences between them of over 0.2 eV (0.87 on average) were 58% off, and 86% had the right sign. So rev-vdW-DF2 missed our pass mark (0.2 eV and 25%, with differences under 50% off and 85% right in sign). RPBE met it. Trends between faces are barely tested. No measured case had a halogen, a precursor or a large ligand, or was on Mo or a silicide. In all 26 whole reactions that were checked against tabulated enthalpies (of metal halides, carbonyls and RuO₄), all four methods put the way from the gaseous precursor to the film too far uphill, by a mean 1.6 to 1.9 eV a molecule (47% to 57% of the mean size). Their spread doesn't show this error, and how it's shared among the steps is unknown."], "members": [{"member": "NiAl(100)", "rev-vdW-DF2": 0.16, "r²SCAN+rVV10": 0.22, "optB88-vdW": 0.2, "RPBE": 0.23}, {"member": "Ni₂Al₃(10-11)", "note": "The saddle's mode hardly changes the reacting Ni–N distance, so it's mainly another motion, such as a turn, a slide or an approach to the slab. On a rigid slab the saddle has no imaginary mode, so its lowest one is left out of the rates.", "rev-vdW-DF2": 0.0, "r²SCAN+rVV10": 0.02, "optB88-vdW": 0.0, "RPBE": 0.0}], "agreement": {"margin": 0.05, "all methods but RPBE": {"on_each_member's_sign": {"agree": 1, "disagree": 0, "too_close_to_tell": 1}, "on_each_pair's_order": {"agree": 1, "disagree": 0}}, "all methods": {"on_each_member's_sign": {"agree": 1, "disagree": 0, "too_close_to_tell": 1}, "on_each_pair's_order": {"agree": 1, "disagree": 0}}, "r²SCAN+rVV10 against rev-vdW-DF2": {"on_each_member's_sign": {"agree": 1, "disagree": 0, "too_close_to_tell": 1}, "on_each_pair's_order": {"agree": 1, "disagree": 0}, "mean_difference": 0.04, "mean_absolute_difference_as_percent_of_the_mean_size": 50.0, "mean_absolute_difference_in_changes_between_members_as_percent_of_their_mean_size": 25.0}, "optB88-vdW against rev-vdW-DF2": {"on_each_member's_sign": {"agree": 1, "disagree": 0, "too_close_to_tell": 1}, "on_each_pair's_order": {"agree": 1, "disagree": 0}, "mean_difference": 0.02, "mean_absolute_difference_as_percent_of_the_mean_size": 25.0, "mean_absolute_difference_in_changes_between_members_as_percent_of_their_mean_size": 25.0}, "RPBE against rev-vdW-DF2": {"on_each_member's_sign": {"agree": 1, "disagree": 0, "too_close_to_tell": 1}, "on_each_pair's_order": {"agree": 1, "disagree": 0}, "mean_difference": 0.035, "mean_absolute_difference_as_percent_of_the_mean_size": 43.8, "mean_absolute_difference_in_changes_between_members_as_percent_of_their_mean_size": 43.8}}}]}